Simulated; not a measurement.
{"formula": "CdP4", "space_group": "P2_1/c", "property": "relaxed structure and formation energy", "method": {"name": "r²SCAN", "program": "dft", "known_error": "On compounds other than oxides and halides in our tests, it missed measured formation enthalpies by 0.06 eV per atom and volumes by 1.6% on average. Its competing phases and elements may have used one too. Put on one zero, their energies agreed within 0.13 meV per atom in nine of ten, but about one magnetic run in fifty ended in another state."}, "notes": ["A learned potential took the relaxation's first steps, and DFT finished it. No distortion of lower symmetry was looked for, except any that an order of spins or orbitals brings, so the crystal may be unstable against one.", "The hull is built from a list of measured and predicted phases of these elements, in the same method. Most of those were relaxed by a learned potential and then loosely by DFT, which in a few left the potential's cell as it was.", "A label such as P1 counts that element's sites, in the structure's order.", "The formation energy is relative to hcp Cd and black P (measured enthalpies usually start from red P or else from white P, which lies higher).", "Our list of phases has no other structure of this formula, so none was compared."], "caution": "Some of these results are doubtful; see the notes after them.", "values": {"formation_energy_eV_per_atom": -0.142, "energy_above_hull_meV_per_atom": 0, "cohesive_energy_eV_per_atom": 3.06, "band_gap_eV": 0.62, "gap_is_direct": false, "least_direct_gap_eV": 0.8, "density_g_per_cm3": 3.79, "volume_Å3_per_atom": 20.69, "magnetic_order": "none", "dimensions_of_bonding": 3, "is_polar": false, "nearest_neighbours_Å": {"P–P": 2.18, "Cd–P": 2.65}, "neighbours": {"Cd": "6 P (2 at 2.65, 2 at 2.75 and 2 at 2.96 Å) [CdP₆ octahedron, uneven bonds, angles 86 to 94°]", "P1": "2 P at 2.18 Å (107° apart) and 2 Cd at 2.65 and 2.75 Å", "P2": "3 P (2 at 2.18 and 1 at 2.27 Å) and 1 Cd at 2.96 Å"}, "lowest_mixture_of_other_formulas": [{"formula": "CdP2", "space_group": "P4_12_12", "share_of_atoms": 0.6, "formation_energy_eV_per_atom": -0.203, "structure_is_from": "the Materials Project"}, {"formula": "P", "space_group": "P2/c", "share_of_atoms": 0.4, "formation_energy_eV_per_atom": -0.02, "lies_below_the_elements_reference": true}], "energy_above_that_mixture_meV_per_atom": -12}, "measured": ["Measured at an unlisted temperature: a = 5.270 Å, b = 5.190 Å, c = 7.660 Å and β = 99.47° (Krebs et al., Zeitschrift für anorganische und allgemeine Chemie 285, 15, 1956; COD 1537549). The relaxed volume is 0.1% larger. In the measured cell, the relaxed fractional coordinates put every atom within 0.04 Å of its measured place.", "The measured band gap is 0.908 eV, a direct gap, at an unstated temperature, taken here to be of the form with space group P2_1/c (quoted by Yeshchenko et al., arXiv:cond-mat/0509540, 2005).", "A measured gap includes the effects of vibrations and of spin–orbit coupling, which usually narrow it, and an optical one is lower again by the exciton's binding. Where the gap is indirect, a value that isn't said to be direct or indirect may be the lowest direct gap.", "Measured: band gap 0.91 eV.", "Measured: band gap 1.0 eV (monoclinic).", "Measured: density 3.9 g/cm³ (monoclinic).", "Measured: volume 20.67 Å³/atom (diffraction)."], "structure": {"cell": {"a": 5.289, "b": 5.176, "c": 7.66, "beta": 99.41}, "sites": [["Cd", "2a", 0, 0, 0], ["P", "4e", 0.2623, 0.2104, 0.7519], ["P", "4e", 0.3995, 0.602, 0.1003]], "relaxed_in": "r²SCAN", "before_relaxation": {"source": "a measured one from the Crystallography Open Database", "space_group": "P2_1/c", "cell": {"a": 5.27, "b": 5.19, "c": 7.66, "beta": 99.47}, "sites": [["Cd", "2a", 0, 0, 0], ["P", "4e", 0.259, 0.205, 0.75], ["P", "4e", 0.398, 0.603, 0.097]]}}, "notes_on_the_results": {"notes": ["With a gap as narrow as this crystal's, r²SCAN can put the wrong valley lowest, as it does in Ge.", "Through its 6 P, Cd shares corners with 4 Cd (Cd–P–Cd 118°).", "The relaxed crystal is itself among the listed phases, one from the Materials Project, and the Materials Project or the COD lists a sample in its space group.", "No moments survive from a start with parallel spins.", "The band gap is indirect, from Γ to a point near k = (0.11, 0, −0.21). At their nearest, the two edges' k-points lie 0.20 Å⁻¹ apart. The least direct gap lies at a point near k = (0.05, 0, −0.02). Here k is in the reciprocal axes of the conventional cell.", "At its size, the gap in r²SCAN is typically 20 to 40% too narrow, by our tests, and can be under half the real one."]}, "run_times": {"relaxation_and_ground_state": ["r²SCAN single point, 3 runs (10 atoms): from 10 s (48 k-points, spin-polarised) to 15 s (192 k-points) on 4 vCPUs (AMD EPYC), summing to 37 s.", "r²SCAN relaxation (10 atoms, 90 k-points, 6 steps): 8 s on 16 vCPUs (AMD EPYC).", "r²SCAN single point with band energies (10 atoms, 120 k-points, bands at 198 k-points): 10 s on 16 vCPUs (AMD EPYC).", "r²SCAN single point with band energies, 2 runs (10 atoms, 120 k-points): 9 s (bands at 16 k-points) and 10 s (bands at 22 k-points) on 4 vCPUs (AMD EPYC).", "Together these used 8.5 vCPU-minutes."]}}